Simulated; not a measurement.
{"formula": "La5Si2Bi", "space_group": "I4/mcm", "property": "a calculation that gave no result", "of": {"calculation": "magnetocrystalline anisotropy", "settings": {"functional": "r2SCAN", "self-consistent": false}}, "method": {"name": "magnetocrystalline anisotropy, for the crystal as relaxed in r²SCAN", "program": "dft"}, "notes": ["The remaining notes are on the crystal's structure and ground state.", "r²SCAN can give a metal moments that are too large, or that the real one lacks, and can choose the wrong order."], "caution": "The crystal's structure or ground state is in some doubt; see the notes after the results.", "structure": {"cell": {"a": 8.139, "c": 14.941}, "sites": [["La", "4c", 0, 0, 0], ["La", "16l", 0.1723, 0.6723, 0.1362], ["Si", "8h", 0.3854, 0.8854, 0], ["Bi", "4a", 0, 0, 0.25]], "relaxed_in": "r²SCAN", "starting_structure": "a calculated one from the Alexandria database"}, "ground_state": {"method": "r²SCAN", "program": "dft", "energy_above_hull_meV_per_atom": 16, "magnetic_order": "ferromagnetic"}, "notes_on_the_results": {"notes": ["The anisotropy is not settled, since the spins' response to spin–orbit coupling could not be solved.", "The remaining notes are on the crystal's structure and ground state.", "Started from a learned potential's guess instead, DFT relaxes the crystal into another form, with space group I4/mcm and 31.46 Å³ per atom, which is 10 meV per atom lower.", "Another structure of this formula, one from Alexandria in space group I4/mcm too but with its atoms arranged differently, lies 10 meV per atom below the crystal.", "Spin–orbit coupling takes the ground state's density of states at the Fermi level from 0.67 to 0.95 per eV per atom. So large a change may come from a sharp peak, and is then unreliable."]}, "run_times": {"this_calculation": ["r²SCAN single point with force-theorem magnetic anisotropy, stopped by an error (16 atoms, 75 k-points, spin-polarised): 62 s on 16 vCPUs (AMD EPYC)."]}}